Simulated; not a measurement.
{"material": "amorphous SiO₂/largely crystalline HfO₂ with an oxide layer of 75% Ti and 25% Sr", "family": "dipole layers between amorphous silica and largely crystalline hafnia", "design": {"dopant": "Ti", "codopant": "Sr", "share": 25}, "added_cations_1e14_per_cm2": {"Sr": 1.81, "Ti": 5.44}, "method": "Learned potentials made this structure. NEP89 quenched the two films, and PET-MAD relaxed them, and then, with every mass set to 25 u, melted the middle of the stack at 5000 K, held it at 3200 K for 4.5 ps, cooled it to 1400 K in 9 ps and then to 100 K, and relaxed it. r²SCAN at 500 eV (PAW, Γ point, dipole correction) then relaxed it for up to 12 steps, towards 0.12 eV/Å. Atoms tagged 0 stayed where the potentials put them, and those tagged 2 moved as one body. The undoped stacks' and crystalline oxides' values were calculated beforehand in the DFT code, with the same PAW files. A threshold shift is the vacuum step of a blank, which is the same stack with a layer of HfO₂, less this stack's.", "check_against_measurements": "This method missed its check: for six elements, differences between mean shifts were 0.32 V off, where 0.25 was allowed and predicting no change gives 0.44. That supports a large change's direction, and not its size. The other quantities are unchecked. Measured with Sr alone, in other stacks: the most negative of five caps of unknown dose (Kirsch et al., Applied Physics Letters, 2008), whose shifts were 0.25 to 0.6 V in size (Sivasubramani et al., VLSI Symposium 2007). Measured with Ti alone, in other stacks: about +0.25 V for 1 nm of its oxide (Maeng et al., Applied Physics Letters 96, 082905, 2010).", "limits": "There is no silicon channel, gate metal or fixed charge, and the layer was put at the interface by hand. The potentials have no explicit long-range electrostatics. PET-MAD's energies favour large dipoles more than r²SCAN's do, so it probably exaggerates differences between layers. The slab's free faces can set its gap. The melt's height is fixed by an assumed volume for each oxide, which the added thickness mostly repeats.", "note": "This is one small glass. Its step scatters from glass to glass by 0.6 to 1.2 V, depending on the layer, so only the mean of many is a prediction. A state's shares are as the DFT code divides it among the atoms, and another division would give other shares.", "zero_of_the_shifts": "The blank only adds HfO₂ to HfO₂, which should shift nothing, yet its vacuum step lies 0.26 ± 0.05 V from that of the stack with no layer, for an unknown cause. So the zero of these shifts is unsure by about that much, and those from the blank were mostly more negative than the measured ones.", "threshold_shift_of_all_cells_V": {"mean": -0.443, "standard_error": 0.079, "cells": 128, "mean_from_the_stack_with_no_layer": -0.178}, "r2SCAN": {"vacuum_step_hafnia_less_silica_eV": -0.59, "slab_gap_eV": 3.063, "highest_filled_state_shares": {"O": 0.96, "Si": 0.0, "Hf": 0.04, "Ti": 0.0, "Sr": 0.0}, "lowest_empty_state_shares": {"O": 0.2, "Si": 0.0, "Hf": 0.04, "Ti": 0.76, "Sr": 0.0}, "threshold_shift_V": -0.465, "largest_force_left_eV_per_angstrom": 0.092, "dopants": {"Sr": {"effective_coordination_number": 6.63, "oxygen_bond_angstrom": 2.655, "share_of_its_oxygens_on_Si": 0.27, "share_of_its_oxygens_on_Hf": 0.67}, "Ti": {"effective_coordination_number": 4.44, "oxygen_bond_angstrom": 1.88, "share_of_its_oxygens_on_Si": 0.26, "share_of_its_oxygens_on_Hf": 0.74}}, "Si_O_Si_bridges": 44, "oxygens_on_one_Si": 8, "O_O_bonds": 0}, "structure_from_the_learned_potentials": {"cell_angstrom": [10.5, 10.5, 29.0], "elements": "O Si O O O Si Si Si Si O O Si O O Si O O Si O O O Si O O O O O Si Si Si O O O O O Si O Si O Si O O O Si Si O O O Si Si O O Si O Si O O O O O O Si O O Si O O O O O O Si Hf O O Hf O Hf O Hf O O Hf O Hf O O O O O Hf Hf Hf O O Hf O O O Hf O Hf O Hf O O O O Hf Hf Hf Hf O Hf O O O Hf O O O O O Hf O Hf O O O O Hf O O O O Hf O O O O O Hf O O O Ti O O Ti O Sr O Ti O O O Ti O Ti O O O Ti O O Sr", "tags": "0001011010000111101011011110001101000101110000011001111010000110010101112222112111222211111122212211222211112211122221122121221111122111212222111111111111111111111111", "positions_angstrom": [[9.705, 2.914, 5.368], [5.353, 4.503, 6.779], [2.316, 9.972, 5.893], [6.178, 3.613, 10.706], [0.91, 6.389, 7.709], [4.746, 9.259, 13.518], [6.4, 9.424, 11.161], [0.956, 6.766, 6.11], [1.539, 7.176, 11.711], [6.154, 0.969, 7.975], [7.594, 1.298, 5.806], [10.492, 2.656, 8.519], [0.578, 3.699, 7.423], [7.36, 8.634, 10.152], [4.908, 2.7, 11.219], [1.479, 7.292, 10.092], [2.366, 10.093, 10.227], [9.18, 1.547, 6.145], [5.35, 10.055, 10.134], [6.654, 5.392, 6.4], [1.063, 3.86, 11.785], [2.426, 10.095, 11.858], [1.204, 1.643, 8.896], [0.188, 6.771, 12.482], [5.557, 8.578, 12.286], [5.279, 2.101, 12.687], [8.998, 4.469, 12.184], [7.882, 5.614, 7.405], [3.874, 9.891, 6.43], [2.011, 6.292, 8.894], [8.207, 8.054, 12.913], [6.305, 6.214, 10.026], [5.508, 2.968, 6.262], [2.614, 5.988, 12.009], [10.183, 0.298, 5.795], [0.75, 9.684, 6.358], [4.953, 0.424, 5.727], [7.623, 7.142, 9.679], [9.308, 1.839, 7.743], [2.398, 4.568, 11.226], [10.309, 0.069, 10.362], [3.665, 3.677, 11.533], [0.666, 5.363, 5.286], [6.073, 1.426, 6.409], [3.725, 6.947, 6.592], [9.153, 5.271, 6.561], [5.13, 4.514, 8.4], [2.221, 4.862, 9.626], [10.026, 3.514, 11.429], [10.303, 4.247, 6.102], [4.221, 5.457, 6.134], [9.904, 3.369, 9.832], [1.076, 0.076, 9.316], [9.807, 10.076, 12.901], [6.307, 4.674, 9.501], [3.804, 10.355, 7.994], [9.647, 2.064, 12.116], [2.442, 7.147, 5.656], [4.506, 8.368, 6.355], [0.769, 9.697, 7.992], [0.193, 8.203, 5.893], [8.301, 9.619, 13.202], [7.333, 10.39, 12.098], [7.91, 7.113, 8.056], [4.909, 0.551, 8.943], [1.974, 8.6, 12.372], [7.689, 4.542, 8.626], [4.462, 1.817, 9.905], [3.37, 6.848, 8.188], [3.747, 10.358, 12.754], [8.816, 6.574, 10.59], [10.384, 0.639, 11.886], [0.893, 6.433, 23.275], [0.885, 2.431, 21.707], [0.893, 4.956, 21.891], [4.391, 1.179, 23.287], [9.299, 9.314, 20.03], [0.465, 5.588, 16.418], [2.643, 5.283, 23.707], [6.911, 0.172, 16.19], [6.539, 7.263, 16.224], [6.618, 4.538, 15.977], [6.14, 3.842, 22.181], [6.143, 0.031, 23.714], [0.889, 1.176, 23.287], [7.889, 10.21, 21.893], [4.497, 6.844, 18.24], [3.162, 1.186, 18.056], [2.609, 3.974, 20.015], [2.682, 6.432, 19.866], [6.468, 3.129, 17.464], [4.61, 0.225, 19.077], [7.891, 6.432, 23.278], [4.388, 7.68, 21.7], [0.891, 10.211, 21.886], [2.928, 2.885, 16.698], [2.64, 2.473, 23.662], [7.886, 2.433, 21.702], [8.094, 4.049, 18.177], [9.645, 8.073, 18.413], [6.144, 7.722, 23.655], [7.89, 1.181, 23.286], [4.392, 10.207, 21.898], [2.641, 3.841, 22.186], [0.319, 4.278, 18.046], [5.773, 1.863, 15.879], [3.166, 9.221, 19.543], [3.935, 8.088, 14.277], [6.141, 9.094, 22.183], [9.64, 9.097, 22.172], [6.166, 8.06, 18.004], [1.646, 0.081, 16.884], [6.165, 9.483, 19.917], [4.392, 6.427, 23.282], [2.635, 7.725, 23.652], [9.633, 2.477, 23.663], [7.887, 7.682, 21.693], [0.866, 5.298, 19.694], [0.836, 2.003, 16.861], [9.642, 5.288, 23.705], [4.39, 4.956, 21.892], [0.447, 9.514, 17.946], [9.641, 7.728, 23.642], [4.203, 5.056, 19.533], [4.388, 2.429, 21.702], [2.64, 9.093, 22.178], [2.772, 8.608, 16.786], [8.121, 1.934, 16.565], [9.773, 6.57, 19.802], [9.312, 6.912, 16.681], [8.098, 5.312, 19.771], [9.642, 0.033, 23.703], [6.141, 5.281, 23.706], [9.68, 4.13, 20.21], [8.039, 10.102, 14.715], [7.967, 0.214, 19.62], [2.636, 0.031, 23.706], [6.127, 4.572, 20.013], [7.89, 4.96, 21.89], [0.893, 7.682, 21.689], [6.138, 2.474, 23.656], [9.639, 3.844, 22.186], [6.274, 1.466, 18.813], [1.159, 9.772, 15.111], [9.478, 4.421, 15.76], [2.185, 8.341, 15.014], [1.447, 0.805, 12.286], [5.458, 10.266, 14.567], [8.941, 6.434, 12.417], [3.051, 1.155, 15.455], [4.425, 5.776, 15.465], [7.586, 7.021, 18.81], [4.485, 1.697, 14.444], [1.389, 6.785, 15.035], [9.279, 1.593, 18.909], [2.324, 4.74, 16.461], [7.888, 5.936, 15.808], [7.882, 9.607, 17.788], [9.658, 2.735, 17.611], [1.037, 6.887, 18.089], [7.98, 5.846, 14.058], [5.285, 9.849, 17.403], [2.764, 7.772, 18.548], [3.99, 3.374, 14.948], [4.505, 3.801, 17.85], [8.025, 3.228, 14.13]]}, "structure_after_r2SCAN": {"cell_angstrom": [10.5, 10.5, 29.0], "elements": "O Si O O O Si Si Si Si O O Si O O Si O O Si O O O Si O O O O O Si Si Si O O O O O Si O Si O Si O O O Si Si O O O Si Si O O Si O Si O O O O O O Si O O Si O O O O O O Si Hf O O Hf O Hf O Hf O O Hf O Hf O O O O O Hf Hf Hf O O Hf O O O Hf O Hf O Hf O O O O Hf Hf Hf Hf O Hf O O O Hf O O O O O Hf O Hf O O O O Hf O O O O Hf O O O O O Hf O O O Ti O O Ti O Sr O Ti O O O Ti O Ti O O O Ti O O Sr", "tags": "0001011010000111101011011110001101000101110000011001111010000110010101112222112111222211111122212211222211112211122221122121221111122111212222111111111111111111111111", "positions_angstrom": [[9.705, 2.914, 5.368], [5.353, 4.503, 6.779], [2.316, 9.972, 5.893], [6.209, 3.585, 10.677], [0.91, 6.389, 7.709], [4.732, 9.047, 13.388], [6.413, 9.395, 11.117], [0.956, 6.766, 6.11], [1.438, 7.092, 11.689], [6.154, 0.969, 7.975], [7.594, 1.298, 5.806], [10.492, 2.656, 8.519], [0.578, 3.699, 7.423], [7.387, 8.648, 10.093], [4.922, 2.674, 11.155], [1.439, 7.265, 10.079], [2.352, 10.043, 10.198], [9.18, 1.547, 6.145], [5.364, 10.075, 10.128], [6.654, 5.392, 6.4], [1.115, 3.725, 11.748], [2.387, 10.001, 11.823], [1.204, 1.643, 8.896], [0.082, 6.667, 12.408], [5.554, 8.449, 12.131], [5.308, 1.974, 12.552], [9.022, 4.378, 12.14], [7.882, 5.614, 7.405], [3.874, 9.891, 6.43], [2.011, 6.292, 8.894], [8.173, 7.95, 12.944], [6.271, 6.22, 10.002], [5.508, 2.968, 6.262], [2.55, 5.934, 11.992], [10.183, 0.298, 5.795], [0.75, 9.684, 6.358], [4.953, 0.424, 5.727], [7.594, 7.139, 9.659], [9.308, 1.839, 7.743], [2.405, 4.518, 11.193], [10.295, 0.037, 10.321], [3.724, 3.7, 11.488], [0.666, 5.363, 5.286], [6.073, 1.426, 6.409], [3.725, 6.947, 6.592], [9.153, 5.271, 6.561], [5.13, 4.514, 8.4], [2.217, 4.847, 9.602], [10.061, 3.429, 11.425], [10.303, 4.247, 6.102], [4.221, 5.457, 6.134], [9.902, 3.355, 9.825], [1.073, 0.072, 9.306], [9.798, 9.939, 12.809], [6.308, 4.674, 9.496], [3.804, 10.355, 7.994], [9.643, 1.979, 12.086], [2.442, 7.147, 5.656], [4.506, 8.368, 6.355], [0.769, 9.697, 7.992], [0.193, 8.203, 5.893], [8.3, 9.518, 13.19], [7.331, 10.314, 12.093], [7.91, 7.113, 8.056], [4.909, 0.551, 8.943], [1.892, 8.52, 12.34], [7.689, 4.542, 8.626], [4.427, 1.833, 9.839], [3.37, 6.848, 8.188], [3.74, 10.212, 12.677], [8.762, 6.507, 10.548], [10.368, 0.553, 11.862], [0.719, 5.87, 22.828], [0.71, 1.867, 21.259], [0.719, 4.393, 21.444], [4.217, 0.616, 22.84], [9.134, 8.892, 19.656], [0.266, 5.347, 16.001], [2.468, 4.719, 23.26], [6.748, -0.012, 16.061], [6.324, 7.066, 15.83], [6.422, 4.325, 15.763], [5.966, 3.279, 21.734], [5.969, -0.533, 23.266], [0.715, 0.612, 22.839], [7.715, 9.646, 21.445], [4.3, 6.5, 17.856], [2.979, 0.875, 17.829], [2.432, 3.58, 19.577], [2.481, 6.051, 19.467], [6.287, 2.933, 17.275], [4.404, -0.11, 18.812], [7.717, 5.868, 22.83], [4.213, 7.116, 21.252], [0.717, 9.648, 21.438], [2.709, 2.613, 16.415], [2.466, 1.909, 23.214], [7.712, 1.869, 21.254], [8.005, 3.807, 17.805], [9.445, 7.763, 17.984], [5.969, 7.158, 23.207], [7.716, 0.617, 22.838], [4.218, 9.644, 21.451], [2.467, 3.277, 21.738], [0.127, 4.051, 17.61], [5.608, 1.672, 15.694], [2.941, 8.838, 19.247], [3.884, 7.882, 14.081], [5.966, 8.53, 21.735], [9.466, 8.533, 21.724], [5.95, 7.74, 17.631], [1.453, -0.172, 16.653], [5.974, 9.058, 19.564], [4.217, 5.863, 22.835], [2.46, 7.161, 23.205], [9.459, 1.913, 23.216], [7.712, 7.118, 21.245], [0.677, 4.972, 19.303], [0.649, 1.733, 16.635], [9.468, 4.724, 23.258], [4.216, 4.392, 21.444], [0.2, 9.236, 17.593], [9.467, 7.164, 23.195], [4.008, 4.713, 19.175], [4.213, 1.865, 21.255], [2.465, 8.53, 21.73], [2.62, 8.41, 16.52], [7.971, 1.749, 16.378], [9.578, 6.209, 19.36], [9.112, 6.716, 16.224], [7.936, 5.005, 19.414], [9.468, -0.531, 23.256], [5.967, 4.717, 23.258], [9.518, 3.719, 19.77], [8.051, 10.058, 14.668], [7.784, -0.184, 19.335], [2.462, -0.533, 23.259], [5.969, 4.072, 19.485], [7.716, 4.396, 21.442], [0.719, 7.118, 21.241], [5.964, 1.91, 23.209], [9.465, 3.281, 21.739], [6.131, 1.081, 18.456], [1.016, 9.567, 14.859], [9.242, 4.371, 15.197], [2.085, 8.169, 14.732], [1.432, 0.72, 12.267], [5.456, 10.04, 14.418], [8.806, 6.305, 12.354], [2.929, 0.872, 15.245], [4.211, 5.504, 15.117], [7.351, 6.622, 18.372], [4.363, 1.445, 14.259], [1.346, 6.593, 14.764], [9.117, 1.188, 18.683], [2.084, 4.42, 16.008], [7.656, 5.718, 15.417], [7.696, 9.255, 17.499], [9.463, 2.411, 17.461], [0.856, 6.62, 17.695], [7.478, 5.629, 13.65], [5.073, 9.552, 17.126], [2.573, 7.432, 18.176], [3.812, 3.096, 14.653], [4.267, 3.533, 17.491], [7.736, 2.973, 13.831]]}, "run_times": ["melt and quench of 2 cells with the learned potential PET-MAD, 64 runs (166 atoms): 2,059 to 6,243 s each on 4 vCPUs (AMD EPYC, Intel Xeon).", "r²SCAN relaxation, 128 runs (166 atoms): 95 to 902 s each on 16 vCPUs (AMD EPYC, Intel Xeon).", "HSE06 single point, 4 runs (166 atoms): 474 to 616 s each on 16 vCPUs (AMD EPYC)."]}